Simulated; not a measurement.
{"formula": "BaBiSbO6", "space_group": "P-31c", "property": "band gap", "method": {"name": "HSE06, without phonons or spin–orbit coupling, but for the values that name the coupling", "program": "dft", "known_error": "In our tests on 31 oxides and halides of Zn, Cd, Ga, In, Ge, Sn or Sb, HSE06's gap was nearly always narrower than the measured one, by 0.55 eV on average."}, "notes": ["HSE06's band edges were sought on its k-mesh, at points where the ground state's bands lie at or near their edges, and where its own levels pointed to a narrower gap. So a place that symmetry doesn't fix is usually taken from those bands, and is only rough.", "The change that spin–orbit coupling makes to the gap is from HSE06 made self-consistent with it.", "Coordinates of k are in the reciprocal axes of the conventional cell."], "values": {"band_gap_eV": 3.36, "gap_type": "indirect, but nearly direct", "valence_top_at": "near k = (0.66, −0.32, 0.46)", "conduction_bottom_at": "Γ", "least_direct_gap_eV": 3.38, "least_direct_gap_at": "Γ", "band_gap_with_spin_orbit_eV": 3.38, "gap_type_with_spin_orbit": "direct, or nearly so", "least_direct_gap_with_spin_orbit_eV": 3.38}, "structure": {"cell": {"a": 5.469, "c": 11.574}, "sites": [["Ba", "2b", 0, 0, 0], ["Bi", "2c", "1/3", "2/3", 0.25], ["Sb", "2d", "2/3", "1/3", 0.25], ["O", "12i", 0.0149, 0.39, 0.6507]], "relaxed_in": "r²SCAN", "starting_structure": "a calculated one from the Alexandria database"}, "ground_state": {"method": "r²SCAN", "program": "dft", "energy_above_hull_meV_per_atom": 3, "band_gap_eV": 2.37, "band_gap_with_spin_orbit_eV": 2.4, "magnetic_order": "none"}, "run_times": {"this_property": ["HSE06 single point with band energies, 2 runs (18 atoms): 21 s (18 k-points, bands at 1 k-point) and 38 s (48 k-points, bands at 3 k-points) on 16 vCPUs (AMD EPYC).", "HSE06+SOC single point with band energies (18 atoms, 18 k-points, bands at 1 k-point): 1.7 min on 32 vCPUs (AMD EPYC).", "Together these used 70 vCPU-minutes."]}}